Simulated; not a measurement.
{"formula": "GaAm2SbO7", "space_group": "Imma", "property": "orbital make-up of the electronic states", "method": {"name": "r²SCAN, with Löwdin's projections of the states", "program": "our DFT code", "known_error": "In our tests on 61 crystals, our DFT code and VASP agreed within 0.05 eV on a centre and 1 point on a share nine times in ten, but another choice of orbitals often changes a share by 10 to 60% of itself, and typically moves a centre by 0.1 eV, or by 0.3 for an early metal's d and 0.7 for a metal's p."}, "notes": ["Our DFT code projects the states on free atoms' orbitals, made orthogonal by Löwdin's method, and our own script averages over energy, so counts and shares are approximate.", "A shell's centre is the mean energy of the middle 80% of its filled states, over all its element's atoms, and its marks are the means around their 10% and 90% points. Its count includes its share of the bonds, so a formally empty shell has one too.", "What a shell has below the lowest energy that is counted, as in the 2s bands of N, O and F, is left out, so its count can be short.", "Energies are from the valence-band top, and states are counted down to −12 eV, or −17 for Ga 4s and Sb 5s. A shell may have gaps between its marks, so its centre is a mean and needn't be a level. Weight in a distant band can pull a mark far out, and the centre too.", "In reality the 5f states of Am are much changed by spin–orbit coupling and by correlation, which are left out, so their figures are only a rough guide.", "The shares of the highest filled and the lowest empty state are means over any states that are degenerate with them. Those within 0.3 eV can differ, since a flatter band nearby can outweigh that state.", "The rest of the states lies in shells that aren't named, such as most elements' outer s, or in no orbital, as between the atoms. Most metals' empty p shells aren't projected on, so their neighbours' counts and shares take in part of that weight.", "The d shell of Am is wide enough to take in part of the neighbours' states, so its weight in the filled states can be too high.", "These states are calculated without spin–orbit coupling, which would split Sb 5p.", "The remaining notes are on the crystal's structure and ground state.", "Nearly all the compounds of Am from which the hull is built are copies of like elements' compounds, so a missing competing phase is likelier than usual.", "A partly filled 5f shell has several states in r²SCAN, and a calculation can end in one that is up to 0.1 eV per atom above the lowest, with another gap and another ranking of the magnetic orders. In our tests against measurement, r²SCAN bound trivalent americium too weakly, by about 0.8 eV for each Am atom, and tetravalent by 0.4. So it can make americium divalent where it really isn't.", "The ground state's moments on americium are the spins alone, without the orbital moments that spin–orbit coupling brings. In trivalent americium, the usual kind, the orbital moment cancels the spin, so americium may really have no moment.", "r²SCAN puts the filled 5f levels of americium too high and the empty ones too low, so the real gap may be much wider than r²SCAN's, as it was by 1.5 to 2 eV in our tests of three dioxides.", "The ground state's two gaps alone don't show whether spin–orbit coupling has inverted the bands.", "r²SCAN can choose the wrong magnetic order, or give one to a crystal that really has none."], "structure": {"cell": {"a": 7.273, "b": 7.407, "c": 10.357}, "sites": [["Ga", "4c", 0.25, 0.25, 0.25], ["Am", "4a", 0, 0, 0], ["Am", "4d", 0.25, 0.25, 0.75], ["Sb", "4b", 0, 0, 0.5], ["O", "4e", 0, 0.25, 0.169], ["O", "4e", 0, 0.25, 0.5765], ["O", "4e", 0, 0.25, 0.8739], ["O", "16j", 0.201, 0.0435, 0.3751]], "relaxed_in": "r²SCAN", "starting_structure": "a guess, made by putting other elements into another crystal's structure, with its cell estimated from like compounds, by learned potentials and a fit to DFT's volumes"}, "values": {"filled_shells": {"Ga 4s": {"electrons_per_atom": 0.5, "centre_eV": -7.21, "lower_mark_eV": -9.3, "upper_mark_eV": -4.4}, "Ga 4p": {"electrons_per_atom": 0.8, "centre_eV": -5.4, "lower_mark_eV": -7.4, "upper_mark_eV": -3.5}, "Am 6d": {"electrons_per_atom": 1.1, "centre_eV": -5.03, "lower_mark_eV": -6.9, "upper_mark_eV": -2.8}, "Am 5f": {"electrons_per_atom": 6.3, "centre_eV": -1.04, "lower_mark_eV": -2.7, "upper_mark_eV": -0.4}, "Sb 5s": {"electrons_per_atom": 0.7, "centre_eV": -10.13, "lower_mark_eV": -11.0, "upper_mark_eV": -6.4}, "Sb 5p": {"electrons_per_atom": 1.1, "centre_eV": -6.95, "lower_mark_eV": -8.6, "upper_mark_eV": -4.9}, "O 2p": {"electrons_per_atom": 4.9, "centre_eV": -4.58, "lower_mark_eV": -7.2, "upper_mark_eV": -2.8}}, "shares_within_0.3_eV_of_the_valence_band_top_percent": {"Am 5f": 81, "O 2p": 14, "Am 6d": 2, "the rest": 2}, "shares_within_0.3_eV_of_the_conduction_band_bottom_percent": {"Am 5f": 84, "O 2p": 9, "Am 6d": 2, "Sb 5p": 1, "the rest": 3}, "shares_of_the_highest_filled_state_percent": {"Am 5f": 78, "O 2p": 19, "Am 6d": 1, "the rest": 2}, "shares_of_the_lowest_empty_state_percent": {"Am 5f": 86, "O 2p": 5, "Am 6d": 5, "Sb 5p": 2, "the rest": 3}, "other_spins_edge_below_the_valence_band_top_eV": 2.17, "other_spins_edge_above_the_conduction_band_bottom_eV": 0.76, "top_and_bottom_have_opposite_spins": false}, "ground_state": {"method": "r²SCAN", "program": "our DFT code", "energy_above_hull_meV_per_atom": 0, "magnetic_order": "ferromagnetic"}, "run_times": {"this_property": ["Our DFT code, r²SCAN single point with density of states (22 atoms, 5×5×5 k-mesh, 10×10×10 k-mesh for the density of states, spin-polarised): 2.2 min on 16 vCPUs (Intel Xeon)."]}}